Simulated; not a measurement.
{"formula": "LaAu2In", "space_group": "Fm-3m", "property": "orbital make-up of the electronic states", "method": {"name": "r²SCAN, with Löwdin's projections of the states", "program": "our DFT code", "known_error": "In our tests on 61 crystals, our DFT code and VASP agreed within 0.05 eV on a centre and 1 point on a share nine times in ten, but another choice of orbitals often changes a share by 10 to 60% of itself, and typically moves a centre by 0.1 eV, or by 0.3 for an early metal's d and 0.7 for a metal's p."}, "notes": ["Our DFT code projects the states on free atoms' orbitals, made orthogonal by Löwdin's method, and our own script averages over energy, so counts and shares are approximate.", "A shell's centre is the mean energy of the middle 80% of its filled states, over all its element's atoms, and its marks are the means around their 10% and 90% points. Its count includes its share of the bonds, so a formally empty shell has one too.", "Energies are from the Fermi level, and states are counted down to −12 eV, or −17 for La 5d, In 5s and In 5p. A shell may have gaps between its marks, so its centre is a mean and needn't be a level. Weight in a distant band can pull a mark far out, and the centre too.", "Densities of states are of both spins, and are converged to about 5%, except beside narrow peaks and in dips. Those at the Fermi level are averaged over about 0.1 eV, so beside a steep edge they take in its tail.", "The rest of the states lies in shells that aren't named, such as most elements' outer s, or in no orbital, as between the atoms. Most metals' empty p shells aren't projected on, so their neighbours' counts and shares take in part of that weight.", "The d shell of La is wide enough to take in part of the neighbours' states, so its weight in the filled states and at the Fermi level can be too high.", "The f shell of La is empty in the free atom, so its count is mixed in from other states, and its weight in the filled states and at the Fermi level depends much on the projection.", "These states are calculated without spin–orbit coupling, which would split Au 5d and In 5p."], "structure": {"cell": {"a": 7.201}, "sites": [["La", "4a", 0, 0, 0], ["Au", "8c", 0.25, 0.25, 0.25], ["In", "4b", 0.5, 0.5, 0.5]], "relaxed_in": "r²SCAN", "starting_structure": "a calculated one from the Open Quantum Materials Database"}, "values": {"filled_shells": {"La 5d": {"electrons_per_atom": 2.4, "centre_eV": -2.87, "lower_mark_eV": -5.9, "upper_mark_eV": -0.2}, "La 4f": {"electrons_per_atom": 0.2, "centre_eV": -2.55, "lower_mark_eV": -5.0, "upper_mark_eV": -0.3}, "Au 5d": {"electrons_per_atom": 9.6, "centre_eV": -4.52, "lower_mark_eV": -5.3, "upper_mark_eV": -3.5}, "In 5s": {"electrons_per_atom": 1.3, "centre_eV": -5.34, "lower_mark_eV": -7.3, "upper_mark_eV": -1.6}, "In 5p": {"electrons_per_atom": 2.2, "centre_eV": -2.56, "lower_mark_eV": -5.4, "upper_mark_eV": -0.2}}, "states_at_the_fermi_level_per_eV_per_atom": 0.44, "mean_states_per_eV_per_atom_in_ranges_from_the_fermi_level": {"−1.5 to 0 eV": 0.43, "−0.3 to 0 eV": 0.64, "0 to 0.3 eV": 0.36, "0 to 1.5 eV": 0.37}, "shares_at_the_fermi_level_percent": {"La 5d": 38, "In 5p": 36, "Au 5d": 9, "La 4f": 4, "In 5s": 2, "the rest": 12}, "states_at_the_fermi_level_per_eV_per_atom_of_its_element": {"La 5d": 0.67, "La 4f": 0.068, "Au 5d": 0.084, "In 5s": 0.027, "In 5p": 0.63}}, "ground_state": {"method": "r²SCAN", "program": "our DFT code", "energy_above_hull_meV_per_atom": 21, "magnetic_order": "none"}, "notes_on_the_results": {"notes": ["Within 1.5 eV of the Fermi level the density of states, per eV and atom and averaged over about 0.1 eV, is highest (0.76) at −0.25 eV. It stays above half of that from −0.68 to +0.08 eV. Within 1.5 eV of the Fermi level it is lowest (0.23) at +1.40 eV.", "The remaining notes are on the crystal's structure and ground state.", "Another structure of this formula, one from OQMD in space group P6_3/mmc, lies 9 meV per atom below the crystal."]}, "run_times": {"this_property": ["Our DFT code, r²SCAN single point with density of states (4 atoms, 9×9×9 k-mesh, 16×16×16 k-mesh for the density of states): 14 s on 4 vCPUs (Intel Xeon)."]}}